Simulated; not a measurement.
{"formula": "Zr3PdPt2Zn3", "space_group": "P-62m", "property": "orbital make-up of the electronic states", "method": {"name": "r²SCAN, with Löwdin's projections of the states", "program": "our DFT code", "known_error": "In our tests on 61 crystals, our DFT code and VASP agreed within 0.05 eV on a centre and 1 point on a share nine times in ten, but another choice of orbitals often changes a share by 10 to 60% of itself, and typically moves a centre by 0.1 eV, or by 0.3 for an early metal's d and 0.7 for a metal's p."}, "notes": ["Our DFT code projects the states on free atoms' orbitals, made orthogonal by Löwdin's method, and our own script averages over energy, so counts and shares are approximate.", "A shell's centre is the mean energy of the middle 80% of its filled states, over all its element's atoms, and its marks are the means around their 10% and 90% points. Its count includes its share of the bonds, so a formally empty shell has one too.", "In our tests against measurement (in arXiv:1505.05245 and arXiv:2007.11150), r²SCAN put the d states of Zn and Cd 1.6 to 3.2 eV too high.", "Energies are from the Fermi level, and states are counted down to −12 eV, or −17 for Zr 4d and Zn 3d. A shell may have gaps between its marks, so its centre is a mean and needn't be a level. Weight in a distant band can pull a mark far out, and the centre too.", "Densities of states are of both spins, and are converged to about 5%, except beside narrow peaks and in dips. Those at the Fermi level are averaged over about 0.1 eV, so beside a steep edge they take in its tail.", "The rest of the states lies in shells that aren't named, such as most elements' outer s, or in no orbital, as between the atoms. Most metals' empty p shells aren't projected on, so their neighbours' counts and shares take in part of that weight.", "These states are calculated without spin–orbit coupling, which would split Pt 5d."], "values": {"filled_shells": {"Zr 4d": {"electrons_per_atom": 3.2, "centre_eV": -2.53, "lower_mark_eV": -5.7, "upper_mark_eV": -0.3}, "Pd 4d": {"electrons_per_atom": 9.4, "centre_eV": -3.5, "lower_mark_eV": -5.2, "upper_mark_eV": -2.4}, "Pt 5d": {"electrons_per_atom": 8.9, "centre_eV": -4.15, "lower_mark_eV": -5.5, "upper_mark_eV": -2.8}, "Zn 3d": {"electrons_per_atom": 9.9, "centre_eV": -7.28, "lower_mark_eV": -7.5, "upper_mark_eV": -6.8}}, "states_at_the_fermi_level_per_eV_per_atom": 0.57, "mean_states_per_eV_per_atom_in_ranges_from_the_fermi_level": {"−1.5 to 0 eV": 0.56, "−0.3 to 0 eV": 0.62, "0 to 0.3 eV": 0.59, "0 to 1.5 eV": 0.54}, "shares_at_the_fermi_level_percent": {"Zr 4d": 55, "Pt 5d": 7, "Pd 4d": 3, "Zn 3d": 1, "the rest": 35}, "states_at_the_fermi_level_per_eV_per_atom_of_its_element": {"Zr 4d": 0.94, "Pd 4d": 0.16, "Pt 5d": 0.17, "Zn 3d": 0.01}}, "structure": {"cell": {"a": 7.186, "c": 3.488}, "sites": [["Zr", "3f", 0.4021, 0, 0], ["Pd", "1a", 0, 0, 0], ["Pt", "2d", "1/3", "2/3", 0.5], ["Zn", "3g", 0.7359, 0, 0.5]], "relaxed_in": "r²SCAN", "starting_structure": "a calculated one from the Open Quantum Materials Database"}, "ground_state": {"method": "r²SCAN", "program": "our DFT code", "energy_above_hull_meV_per_atom": 0, "magnetic_order": "none"}, "notes_on_the_results": {"notes": ["Within 1.5 eV of the Fermi level the density of states, per eV and atom and averaged over about 0.1 eV, is highest (0.76) at +1.00 eV. Within 1.5 eV of the Fermi level it is lowest (0.26) at the lower end of that range."]}, "run_times": {"this_property": ["Our DFT code, r²SCAN single point with density of states (9 atoms, 360 k-points, 2,299-point k-mesh for the density of states): 22 s on 16 vCPUs (AMD EPYC)."]}}